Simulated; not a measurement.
{"formula": "Zr2Ni3Ir3", "space_group": "Pmmm", "property": "orbital make-up of the electronic states", "method": {"name": "r²SCAN, with Löwdin's projections of the states", "program": "our DFT code", "known_error": "In our tests on 61 crystals, our DFT code and VASP agreed within 0.05 eV on a centre and 1 point on a share nine times in ten, but another choice of orbitals often changes a share by 10 to 60% of itself, and typically moves a centre by 0.1 eV, or by 0.3 for an early metal's d and 0.7 for a metal's p."}, "notes": ["Our DFT code projects the states on free atoms' orbitals, made orthogonal by Löwdin's method, and our own script averages over energy, so counts and shares are approximate.", "A shell's centre is the mean energy of the middle 80% of its filled states, over all its element's atoms, and its marks are the means around their 10% and 90% points. Its count includes its share of the bonds, so a formally empty shell has one too.", "Energies are from the Fermi level, and states are counted down to −12 eV, or −17 for Zr 4d. A shell may have gaps between its marks, so its centre is a mean and needn't be a level. Weight in a distant band can pull a mark far out, and the centre too.", "Densities of states are of both spins, and are converged to about 5%, except beside narrow peaks and in dips. Those at the Fermi level are averaged over about 0.1 eV, so beside a steep edge they take in its tail.", "The rest of the states lies in shells that aren't named, such as most elements' outer s, or in no orbital, as between the atoms. Most metals' empty p shells aren't projected on, so their neighbours' counts and shares take in part of that weight.", "These states are calculated without spin–orbit coupling, which would split Ir 5d.", "The remaining notes are on the crystal's structure and ground state.", "r²SCAN can give a metal moments that are too large, or that the real one lacks, and can choose the wrong order."], "structure": {"cell": {"a": 3.893, "b": 3.88, "c": 7.598}, "sites": [["Zr", "2q", 0, 0, 0.247], ["Ni", "1b", 0.5, 0, 0], ["Ni", "2t", 0.5, 0.5, 0.247], ["Ir", "1d", 0.5, 0, 0.5], ["Ir", "1e", 0, 0.5, 0], ["Ir", "1g", 0, 0.5, 0.5]], "relaxed_in": "r²SCAN", "starting_structure": "a calculated one from the Alexandria database"}, "values": {"filled_shells": {"Zr 4d": {"electrons_per_atom": 3.1, "centre_eV": -3.21, "lower_mark_eV": -5.4, "upper_mark_eV": -0.8}, "Ni 3d": {"electrons_per_atom": 8.8, "centre_eV": -1.93, "lower_mark_eV": -3.7, "upper_mark_eV": -0.8}, "Ir 5d": {"electrons_per_atom": 8.0, "centre_eV": -3.01, "lower_mark_eV": -5.1, "upper_mark_eV": -0.8}}, "states_at_the_fermi_level_per_eV_per_atom": 0.47, "mean_states_per_eV_per_atom_in_ranges_from_the_fermi_level": {"−1.5 to 0 eV": 1.37, "−0.3 to 0 eV": 0.68, "0 to 0.3 eV": 0.41, "0 to 1.5 eV": 0.37}, "shares_at_the_fermi_level_percent": {"Ir 5d": 42, "Ni 3d": 35, "Zr 4d": 10, "the rest": 14}, "states_at_the_fermi_level_per_eV_per_atom_of_its_element": {"Zr 4d": 0.18, "Ni 3d": 0.44, "Ir 5d": 0.52}}, "ground_state": {"method": "r²SCAN", "program": "our DFT code", "energy_above_hull_meV_per_atom": 14, "magnetic_order": "ferromagnetic"}, "notes_on_the_results": {"notes": ["Within 1.5 eV of the Fermi level the density of states, per eV and atom and averaged over about 0.1 eV, is highest (2.35) at the lower end of that range. Within 1.5 eV of the Fermi level it is lowest (0.15) at +0.90 eV."]}, "run_times": {"this_property": ["Our DFT code, r²SCAN single point with density of states (8 atoms, 405 k-points, 2,601-point k-mesh for the density of states, spin-polarised): 69 s on 16 vCPUs (AMD EPYC)."]}}